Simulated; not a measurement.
{"formula": "Cs2LiInCl6", "space_group": "R-3m", "property": "spin–orbit splittings at the band edges", "method": {"name": "r²SCAN with spin–orbit coupling", "program": "dft", "known_error": "In our tests on 11 semiconductors with no atom heavier than tellurium, r²SCAN's split-off energies were typically 5% under the measured ones (in Carrier and Wei, arXiv:cond-mat/0403409), while its gaps are usually too narrow, and its spin splittings have had only one test against measurement (Sakano et al., arXiv:1205.3005)."}, "notes": ["The bands, and so the gap, were made self-consistent with spin–orbit coupling, with no atom moved.", "The crystal has an inversion, which with time reversal keeps every level twofold, so no band's spins are split.", "The remaining notes are on the crystal's structure and ground state.", "The gap of a halide in r²SCAN+rVV10 is typically 25 to 35% too narrow, by our tests."], "caution": "Some of these results are doubtful; see the notes after them.", "structure": {"cell": {"a": 7.253, "c": 35.947}, "sites": [["Cs", "6c", 0, 0, 0.1261], ["Cs", "6c", 0, 0, 0.2901], ["Li", "6c", 0, 0, 0.4119], ["In", "3a", 0, 0, 0], ["In", "3b", 0, 0, 0.5], ["Cl", "18h", 0.1604, 0.8396, 0.4579], ["Cl", "18h", 0.1639, 0.8361, 0.0405]], "relaxed_in": "r²SCAN+rVV10", "starting_structure": "a measured one from the Crystallography Open Database"}, "values": {"r²SCAN_gap_without_the_coupling_eV": 4.02, "r²SCAN_gap_with_the_coupling_eV": 4.02, "valence_top_at": "Γ", "conduction_bottom_at": "Γ", "valence_spin_splitting_meV": 0, "valence_spin_splitting_coefficient_α_eV_Å": 0, "conduction_spin_splitting_meV": 0, "conduction_spin_splitting_coefficient_α_eV_Å": 0}, "ground_state": {"method": "r²SCAN+rVV10", "program": "dft", "energy_above_hull_meV_per_atom": 0, "magnetic_order": "none"}, "notes_on_the_results": {"notes": ["Without the coupling, the valence edge at Γ has three levels within 97 meV. With it, the second pair of levels there lies 71 meV lower than the first, and the third 138 meV lower. The closest fit to one threefold level has a split-off energy of 79 meV. That doesn't count as a value, since without the coupling another level lies only 71 meV beyond them, and may be among those pairs.", "Without the coupling, the conduction edge isn't a threefold level that lies clear of the other bands, so it gets no split-off energy.", "The remaining notes are on the crystal's structure and ground state.", "Learned potentials relaxed some other structures of this formula and put them higher, and DFT didn't calculate them, so one may still be lower."]}, "run_times": {"this_property": ["r²SCAN single point, 2 runs (20 atoms): 12 s (25 k-points) and 21 s (108 k-points) on 4 vCPUs (AMD EPYC).", "r²SCAN single point with band energies (20 atoms, 25 k-points, bands at 26 k-points): 9 s on 16 vCPUs (AMD EPYC).", "r²SCAN single point with band energies (20 atoms, 25 k-points, bands at 3 k-points): 9 s on 4 vCPUs (AMD EPYC).", "r²SCAN+SOC single point with band energies (20 atoms, 25 k-points, with a search for the band edges over many further k-points): 17 s on 16 vCPUs (AMD EPYC).", "Together these used 9.7 vCPU-minutes."]}}